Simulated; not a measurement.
{"formula": "SrYBS4", "space_group": "P2_1/m", "property": "pair of antisites", "of": {"defect": "Sr and Y on each other's sites", "charge": 0}, "method": {"name": "r²SCAN supercell, relaxed in a fixed cell", "program": "dft", "known_error": "It wasn't checked against measurement; in our tests larger cells changed it by up to 0.52 eV, and may change it by more where the two atoms aren't neighbours or leave their sites."}, "notes": ["Two nearby atoms of unlike elements, from among B, Sr and Y, were exchanged in a supercell of 84 atoms that repeats every 12.6 Å, and all atoms were relaxed in the fixed cell.", "Only the neutral defect was calculated, though in a crystal with a gap a charged one may cost less.", "The remaining notes are on the crystal's structure and ground state.", "The gap in r²SCAN is typically 20 to 30% too narrow, by our tests."], "caution": "Some of these results are doubtful; see the notes after them.", "values": {"energy_to_exchange_two_nearby_atoms_eV": 1.17}, "structure": {"cell": {"a": 6.156, "b": 6.296, "c": 7.953, "beta": 107.51}, "sites": [["Sr", "2e", 0.2202, 0.25, 0.429], ["Y", "2e", 0.2707, 0.25, 0.947], ["B", "2e", 0.717, 0.25, 0.8107], ["S", "2e", 0.8935, 0.25, 0.0597], ["S", "2e", 0.906, 0.25, 0.651], ["S", "4f", 0.4839, 0.509, 0.2355]], "relaxed_in": "r²SCAN", "starting_structure": "a calculated one from the Alexandria database"}, "ground_state": {"method": "r²SCAN", "program": "dft", "energy_above_hull_meV_per_atom": 35, "magnetic_order": "none"}, "notes_on_the_results": {"notes": ["Another defect let the crystal relax to a form that is 3 meV per atom lower, so the crystal is unstable at 0 K, and these numbers are for the undistorted form.", "The cheapest pair that stays exchanged is Sr–Y (4.04 Å), whose exchange takes 1.17 eV.", "The mean distance to the atoms that were nearest to each site goes from 3.11 to 2.96 Å with Y on Sr's site (8 S, which end at 2.89 to 3.10 Å) and from 2.78 to 2.94 Å with Sr on Y's site (6 S).", "The crystal's gap in r²SCAN is 2.10 eV, and the swap leaves no level deep in it, and no free electrons or holes.", "A learned potential (PET-OMat) gave DFT its first guesses. It finds the crystal itself ready to distort, which may be its own error, so it didn't look for other minima, and one may be lower. Also relaxed: Sr–Y (3.94 Å), 0.07 eV higher; B–Sr (4.96 Å), 3.70 eV higher; B–Y (3.24 Å), 4.05 eV higher. B–Sr (3.76 Å) and B–Sr (3.60 Å) don't count, since on relaxing one of the two atoms goes back to its own site. Further pairs were relaxed only with that potential, which puts B–Y (3.68 Å) and B–Sr (4.95 Å) higher, though it can misrank them."]}, "run_times": {"this_property": ["The learned potential PET-OMat, relaxations of a supercell with an antisite pair, 2 runs (84 atoms): 80 s (2 defect positions) and 1.9 min (6 defect positions) on 16 vCPUs (AMD EPYC).", "r²SCAN relaxation in a fixed cell, 8 runs (84 atoms, 4 k-points): from 21 s (6 steps) to 90 s (23 steps) on 16 vCPUs, summing to 5.3 min.", "r²SCAN single point, 15 runs (84 atoms): from 21 s (4 k-points, spin-polarised) to 57 s (16 k-points) on 16 vCPUs, summing to 7.5 min.", "r²SCAN single point, 2 runs (14 atoms): 9 s (24 k-points) and 15 s (96 k-points) on 4 vCPUs (AMD EPYC).", "Together these used 4.3 vCPU-hours.", "Its runs, timed or not, include those on the perfect crystal."]}}